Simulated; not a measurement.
{"formula": "CuCdGaS3", "space_group": "Cm", "property": "self-trapping of a carrier as a small polaron", "of": {"carrier": "electron"}, "method": {"name": "r²SCAN supercell at one k-point, searched from several distortions in PBEsol, with the carrier's self-interaction avoided by taking its energy from an orbital of the distorted, neutral cell and its forces from a run with a twentieth of it, and corrected for the cell's size", "program": "VASP 6.6.1, with our DFT code for the permittivities, and pydefect 0.10.1 for the correction", "known_error": "In 34 cases in oxides and halides, of which only three were free holes, it agreed with measurement on whether a carrier traps itself."}, "notes": ["A starting distortion around a single atom was calculated for Ga, and for no other element.", "Only a few of the crystal's bonds and sites were distorted, so a trap elsewhere isn't ruled out.", "The remaining notes are on the crystal's structure and ground state.", "r²SCAN puts Cu's and Ag's filled d levels too high, so such a compound's gap is typically 0.6 to 1.1 eV too narrow, and can close."], "structure": {"cell": {"a": 12.859, "b": 3.847, "c": 5.548, "beta": 115.39}, "sites": [["Cu", "2a", 0, 0, 0], ["Cd", "2a", 0.3315, 0, 0.3166], ["Ga", "2a", 0.6579, 0, 0.6318], ["S", "2a", 0.1497, 0, 0.87], ["S", "2a", 0.5075, 0, 0.2279], ["S", "2a", 0.8307, 0, 0.6121]], "relaxed_in": "r²SCAN", "starting_structure": "a calculated one, made by putting other elements into a structure from the Materials Project or the Crystallography Open Database and relaxing it with the learned potential PET-OMat"}, "values": {"trapping_energy_eV": 0.0}, "ground_state": {"method": "r²SCAN", "program": "our DFT code", "energy_above_hull_meV_per_atom": 28, "magnetic_order": "none"}, "notes_on_the_results": {"notes": ["The supercell has 48 atoms, and its images lie 9.5 Å apart. In that cell, at one mean-value k-point, away from Γ, VASP relaxed two starting distortions with PBEsol, in which none bound the electron, and then the likeliest that hadn't stayed localised with r²SCAN. In r²SCAN, at that k-point, the undistorted cell's lowest empty orbital is 53% on S, 28% on Ga, 10% on Cd and 9% on Cu, counting only what lies within spheres about the atoms, which would miss much of it if it is s-like.", "No self-trapped electron was found. Held on a single Ga (one with 4 S neighbours), it costs 1.1 eV more than a free one in PBEsol. From the likeliest other starting structure it spread too far to count as localised in both functionals, even when the forces that it exerts on the atoms were artificially increased. So the trapping energy is given as 0. A large polaron, wider than the cell, isn't ruled out."]}, "run_times": {"this_property": ["Our DFT code, r²SCAN single point (6 atoms, 64 k-points): 9 s on 4 vCPUs (AMD EPYC).", "Our DFT code, r²SCAN DFPT Γ-point phonons, permittivity and Born charges with their ground state (6 atoms, 320 k-points, further k-points of its own for the field's response): 63 s on 16 vCPUs (AMD EPYC).", "pydefect, finite-size charge corrections, 3 runs: 2 to 3 s each on 4 vCPUs (AMD EPYC), summing to 7 s."]}}